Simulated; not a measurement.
{"formula": "Pt3Si", "space_group": "Pnma", "property": "dilute substitutional solute", "of": {"solute": "P"}, "method": {"name": "r²SCAN supercell, relaxed in a fixed cell and corrected for its strain", "program": "dft", "known_error": "In pure non-magnetic metals, plain r²SCAN missed 22 measured heats of solution by 0.13 eV on average and up to 0.5, 32 changes of volume by 0.6 Å³ and up to 3.8, with transition metals' the worst, and 18 bindings with a vacancy by 0.07 eV and up to 0.2, and all three heats at saturation were 0.3 to 0.7 eV too high; no compound was checked."}, "notes": ["One atom of P took the place of one of Si or Pt in a supercell of 64 atoms that repeats every 11.0 Å, and the atoms were relaxed in the fixed cell. Each of three unlike sites was calculated.", "An element's sites are numbered in the order in which the structure lists them.", "The values leave out spin–orbit coupling."], "structure": {"cell": {"a": 5.656, "b": 7.574, "c": 5.54}, "sites": [["Pt", "4c", 0.0043, 0.25, 0.0796], ["Pt", "8d", 0.1807, 0.0482, 0.6867], ["Si", "4c", 0.4127, 0.25, -0.0023]], "relaxed_in": "r²SCAN", "starting_structure": "a calculated one from the Materials Project"}, "values": {"replaces": "Si", "heat_of_solution_from_its_element_eV": -1.28, "chemical_potential_of_the_replaced_atom_for_that_heat_from_its_element_eV": -2.41, "heat_of_solution_at_saturation_eV": 0.28, "change_of_volume_Å3_per_solute_atom": 1.9}, "ground_state": {"method": "r²SCAN", "program": "dft", "energy_above_hull_meV_per_atom": 72, "magnetic_order": "none"}, "notes_on_the_results": {"notes": ["Its heat of solution on Si is −1.28 eV, counted from black P (space group Cmce; measured enthalpies usually start from red P or else from white P, which lies higher), so dissolving it gives off heat. By these energies the host lies above a mixture of other phases, and so can't grow in equilibrium. The conditions that those would set stand in for its growth, with a chemical potential, counted from the element at 0 K, of −2.41 eV for Si. The heat would be 1.67 eV on Pt1 and 1.88 eV on Pt2. At saturation the heat on Si is 0.28 eV, with chemical potentials, counted from the elements at 0 K, of −1.56 eV for P and −2.41 eV for Si, in equilibrium with solid Pt₅Si₂ from our own calculations and solid Pt₅P₂ from the Materials Project. That heat depends on how stable solid Pt₅Si₂ really is, for which only a predicted structure was used. The higher the heat at saturation, the less dissolves. The host lies 72 meV per atom above its competing phases of other formulas, and is taken as level with them for the chemical potentials, which is a convention: setting them by the host and some of those phases could move a heat by many times that much.", "With the P on Si, relaxing moves the nearest atoms: 8 Pt by between 0.13 Å inwards and 0.11 Å outwards. The P ends 0.23 Å off the site, and as nearest neighbours has 8 Pt at 2.27 to 2.94 Å. By the cell's stress and the host's bulk modulus, each atom of P would swell the crystal by 1.9 Å³, or 13% of a mean atom's volume. This state has no moments, and no run started with one on the solute.", "On Pt1 the P would change the volume by +3.5 Å³, and has 2 Si at 2.37 to 2.72 Å and 4 Pt at 2.42 to 2.46 Å. On Pt2 it would change the volume by +4.1 Å³, ends 0.74 Å off the site, and has 4 Pt at 2.38 to 2.43 Å and 2 Si at 2.73 to 2.79 Å.", "No site between the atoms was calculated. Each cell was relaxed again after the P had been pushed 0.3 Å off its place, so that no symmetry could hold it. That lowered the cell's energy by 0.03 eV for the lone P on Pt2, and the results above are for that form. A lower form may still have been missed. Zero-point motion and the entropy of vibrations are left out."]}, "run_times": {"this_property": ["Choice of a supercell: 3 s on 16 vCPUs (AMD EPYC).", "r²SCAN single point (16 atoms, 576 k-points): 18 s on 16 vCPUs (AMD EPYC).", "r²SCAN single point, 10 runs: from 17 s (16 atoms, 576 k-points) to 5.8 min (64 atoms, 144 k-points) on 16 vCPUs (AMD EPYC), summing to 20 min.", "r²SCAN relaxation in a fixed cell, 10 runs (64 atoms, 16 k-points): from 48 s (5 steps) to 1.9 min (8 steps) on 16 vCPUs (AMD EPYC), summing to 12 min.", "Together these used 8.6 vCPU-hours.", "Its runs, timed or not, include those on the perfect crystal, but not any shared ones behind its elements' energies and its competing phases."]}}